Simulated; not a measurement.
{"formula": "MgCuIn4", "space_group": "I4/mcm", "property": "optical response and colour of a metal", "method": {"name": "r²SCAN", "program": "dft", "known_error": "In our tests on 21 metals, its reflectance near 633 nm missed the measured one by 4 percentage points in the median, but by 19 to 28 in copper, TiN and AuAl₂, and in an earlier test by 38 in VN."}, "notes": ["The spectrum is that of independent particles, without local fields or spin–orbit coupling. The free electrons' damping isn't calculated, but taken as 0.1 eV. The transitions between bands are smeared by 0.1 eV, and their lifetimes, which would smooth peaks and dips, are left out.", "A reflectance is a flat surface's at normal incidence, and the colour is that of its mirror reflection in daylight. They and ε are means over polarisations. The film is free-standing and has that mean ε, and the sunlight is AM1.5G. The sphere is far smaller than the wavelength, and a value for a range is a mean over photon energy.", "The lowest plasmon is taken as the first energy at which ε₁ rises through zero with an ε₂ under 2, or under 5 if that zero is sharp. The strongest peak of energy loss can lie far higher. Over 8 eV ε₁ often grazes zero, so the plasmon can be many eV wide, and another zero could have counted. Its energy hasn't been tested against measurement."], "structure": {"cell": {"a": 6.86, "c": 11.276}, "sites": [["Mg", "4c", 0, 0, 0], ["Cu", "4a", 0, 0, 0.25], ["In", "16l", 0.1569, 0.6569, 0.1406]], "relaxed_in": "r²SCAN", "starting_structure": "a calculated one from the Alexandria database"}, "values": {"unscreened_plasma_energy_of_free_electrons_eV": 6.2, "least_unscreened_plasma_energy_over_polarisations_eV": 5.6, "polarisation_of_plasmon_and_onset": "along c", "lowest_plasmon_eV": 11.64, "interband_onset_eV": null, "reflectance_percent": {"450 nm": 83, "550 nm": 83, "633 nm": 82, "650 nm": 82}, "permittivity_at_633_nm": {"ε1": -34, "ε2": 30}, "interband_ε2": {"0.5 eV": 109, "0.75 eV": 67, "1 eV": 83, "1.25 eV": 69, "1.5 eV": 59, "2 eV": 28, "3 eV": 8.1, "5 eV": 2.2}, "plasmonic_quality_−ε1/ε2_at_633_nm": 1.1, "colour_CIELAB": {"L*": 93, "a*": 0, "b*": 0, "C*": 0}, "sunlight_absorbed_by_an_opaque_piece_percent": 19, "daylight_through_a_10_nm_film_percent": 12, "width_of_hyperbolic_range_eV": 0.0, "absorption_of_a_small_sphere_in_water_um2_per_um3": {"400 to 700 nm": 6.2, "700 to 1350 nm": 1.8}, "mean_interband_ε2_from_800_to_2500_nm": 74}, "ground_state": {"method": "r²SCAN", "program": "dft", "energy_above_hull_meV_per_atom": 40, "magnetic_order": "none"}, "notes_on_the_results": {"notes": ["The free electrons' plasma energy is 6.20 eV (5.6 across c and 7.2 along c). The plasmon is given for light polarised along c, where the crystal conducts best. With the transitions between bands, the lowest plasmon lies at 11.64 eV, where that polarisation's ε₁ rises through zero and ε₂, with the free electrons' part, is 0.28.", "For light polarised along c, the ε₂ of the transitions between bands is already over 1 at 0.3 eV, the lowest energy that is looked at, so no onset is given. A clear window, in which it stays under 1 just above the plasmon, is looked for only where the plasmon lies under 5 eV.", "At 633 nm, depending on the polarisation, it reflects 80% across c and 85% along c, a contrast of 5 points.", "The absorption of a small sphere of it in water has no strong, clear peak between 0.5 and 5 eV, but rises to 114 μm² per μm³ by 5 eV. The sphere's plasmon needs ε₁ near −3.5 and a small ε₂."]}, "run_times": {"this_property": ["r²SCAN single point with independent-particle optics (12 atoms, 245 k-points, 158 bands, k·p interpolation between the k-points): 2.3 min on 4 vCPUs (AMD EPYC)."]}}